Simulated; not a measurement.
{"formula": "Hf3Co2Cu", "space_group": "Cmmm", "property": "plasma frequency and Fermi velocity", "method": {"name": "r²SCAN", "program": "The DFT code and BoltzTraP2 26.3.1", "known_error": "In our tests on 28 metals, its plasma frequencies missed the measured ones by 13% in the median and were mostly too high, most of all in the magnets Fe and FeSn, at 1.7 and 2.6 times the measured."}, "notes": ["BoltzTraP2 interpolated the bands from 860 irreducible k-points. The sums over the Fermi surface are at 300 K, without spin–orbit coupling. The plasma frequency is Drude's, unscreened. All electrons are taken to have one mean free path λ, which isn't calculated. Correlations that make electrons heavier are left out.", "These are the figures of the magnetic order that is given, and can change much with that order.", "The remaining notes are on the crystal's structure and ground state.", "r²SCAN puts the magnetic metals Cr, Fe and Co too low in energy beside many of their compounds, so one that has been made can seem unstable, most of all where that element is among its competing phases.", "r²SCAN can give a metal moments that are too large, or that the real one lacks, and can choose the wrong order."], "structure": {"cell": {"a": 4.525, "b": 13.524, "c": 3.177}, "sites": [["Hf", "2a", 0, 0, 0], ["Hf", "4i", 0, 0.3315, 0], ["Co", "4j", 0, 0.1663, 0.5], ["Cu", "2c", 0.5, 0, 0.5]], "relaxed_in": "r²SCAN", "starting_structure": "a calculated one from the Alexandria database"}, "values": {"plasma_frequency_eV": 4.15, "rms_fermi_velocity_1e5_m_per_s": 4.73, "resistivity_times_mean_free_path_1e-16_ohm_m2": 14.7, "lowest_plasma_frequency_eV": 3.93, "highest_plasma_frequency_eV": 4.41, "resistivity_times_mean_free_path_along_best_axis_1e-16_ohm_m2": 12.4, "resistivity_times_mean_free_path_along_worst_axis_1e-16_ohm_m2": 17.8, "spin_polarisation_of_current_percent": 64}, "ground_state": {"method": "r²SCAN", "program": "dft", "energy_above_hull_meV_per_atom": 38, "magnetic_order": "ferromagnetic"}, "notes_on_the_results": {"notes": ["The plasma frequency is 4.41 eV along c, 4.09 along a and 3.93 along b, with a root mean square of 4.15.", "The resistivity times λ is 12.4 × 10⁻¹⁶ Ω m² along c, 14.9 along a and 17.8 along b, with a harmonic mean of 14.7.", "The mean plasma frequency is 3.75 eV for the majority spin and 1.76 eV for the minority spin, which add in squares. In these sums the two spins have 0.28 and 0.19 states per eV and atom, with root-mean-square velocities of 5.54 and 3.16 × 10⁵ m/s. With one relaxation time, the current's spin polarisation is 64%, in favour of the majority spin."]}, "run_times": {"this_property": ["r²SCAN single point with band energies, 6 runs (6 atoms, 1,152 k-points, spin-polarised): from 17 s to 35 s (both of those: bands at 320 k-points) on 16 vCPUs, summing to 2.7 min.", "BoltzTraP2, band interpolation and Boltzmann transport, 3 runs (6 atoms): from 8 s (10 bands, 140 irreducible k-points) to 11 s (11 bands, 860 irreducible k-points) on 4 vCPUs (Intel Xeon), summing to 29 s.", "Together these used 45 vCPU-minutes."]}}